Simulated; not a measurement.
{"material": "amorphous In₉₅Hf₅ oxide", "family": "amorphous oxide semiconductors", "design": {"base": "In", "second": "Hf", "second_percent": 5, "third": null, "third_percent": 0, "fourth": null, "fourth_percent": 0}, "nominal_atomic_percent": {"Hf": 1.98, "In": 37.62, "O": 60.4}, "method": "One cell of this glass, which learned potentials quenched from the melt and DFT then relaxed. One cell's values scatter about the glass's. Springs kept the hot anions from pairing. So fast a quench leaves more disorder than a real glass has, and the composition may really crystallise or unmix. VASP then calculated the cells in r²SCAN+rVV10 at one k-point, without spin. A cell counts as relaxed if no force is over 0.15 eV/Å. A learned potential proposes how the ions follow a strain or a field, and directions in which it slides are pinned. That can leave one cell's modulus a fifth too high. The moduli are Voigt's averages, an upper bound. Neighbours are counted within 1.32 times the cation's usual distance to its three nearest anions, and their means are over the cations. The mean bond length averages each kind of bond's median. The formation energy is from the elements' crystals and molecules, whose runs had their own cutoff and k-meshes, with no correction. The electrons' responses are plain r²SCAN's. The spectrum is of independent electrons on a finer mesh, with the empty bands raised by HSE06's shift. Tauc's line is fitted where α is 30,000 to 200,000 per cm, and no gap is given where it ends well below the cells' lowest transitions. The index is at 633 nm, from ε∞ in a finite field, with that spectrum's dispersion.", "check_against_measurements": {"summary": "Against measurements on dense films and bulk glasses of oxides and oxynitrides, this method's mean error, and its root-mean-square error in a change, were: density 1% low and 5% (45 cases); Young's modulus 18% low and 21% (29 cases); index 1% high and 3% (34 cases); dielectric constant κ 3% low and 37% (76 cases); Tauc gap 13% low and 23% (31 cases, and 1 with no value). Over amorphous materials of all sorts, they were 1% high and 2% for 50 bond lengths, and 1% high and 13% for 53 coordination numbers. No formation energy or thermal conductivity was compared.", "properties": {"density": {"bar": "met", "least_change_taken_as_resolved": "12%"}, "Young's modulus": {"bar": "missed, with an error in a change of 21% (23% among films), against a bar of 11% and 64% for predicting no change", "least_change_taken_as_resolved": "26%"}, "refractive index": {"bar": "missed, with an error in a change of 4.1% among films, against a bar of 3.5% and 19% for predicting no change", "least_change_taken_as_resolved": "7%"}, "dielectric constant κ": {"bar": "missed, with an error in a change of 37% (45% among films), against a bar of 15% and 90% for predicting no change", "least_change_taken_as_resolved": "57%"}, "mean bond length": {"bar": "missed, with an error in a change of 2.7% among films, against a bar of 2% and 22% for predicting no change", "least_change_taken_as_resolved": "4%"}, "mean coordination number": {"bar": "missed, with an error in a change of 13% (15% among films), against a bar of 10% and 69% for predicting no change", "least_change_taken_as_resolved": "17%"}}}, "atoms_in_the_cell": {"Hf": 2, "In": 38, "O": 61}, "density_g_per_cm3": 6.85, "youngs_modulus_gpa": 89.951, "mean_coordination": 5.475, "mean_bond_length_angstrom": 2.146, "formation_energy_ev_per_atom": -1.871, "bulk_modulus_gpa": 99.732, "shear_modulus_gpa": 33.323, "failures": [], "structure_from_the_learned_potential": {"cubic_cell_side_angstrom": 11.149, "positions_angstrom": {"Hf": [[10.892, 8.969, 5.08], [2.816, 2.883, 6.81]], "In": [[2.622, 1.134, 1.129], [2.381, 8.675, 1.787], [7.976, 8.905, 1.929], [10.308, 3.095, 1.889], [1.522, 0.357, 8.391], [2.375, 3.853, 3.478], [7.7, 3.214, 3.717], [7.745, 8.051, 5.483], [2.191, 0.034, 4.479], [4.79, 1.882, 4.371], [10.757, 2.125, 4.954], [6.654, 1.817, 7.135], [7.518, 3.255, 9.915], [5.291, 9.415, 3.818], [11.11, 6.615, 2.311], [10.985, 5.435, 5.698], [4.774, 4.172, 1.13], [10.578, 8.701, 10.388], [8.115, 4.772, 6.448], [4.717, 10.488, 6.892], [3.796, 10.197, 10.132], [10.325, 5.071, 9.984], [4.695, 6.125, 7.586], [9.835, 0.91, 10.726], [2.768, 3.913, 9.878], [7.945, 7.159, 8.962], [10.877, 10.79, 2.318], [8.149, 0.032, 4.262], [2.231, 6.983, 10.169], [7.199, 10.319, 9.884], [1.736, 8.529, 7.46], [8.201, 5.56, 1.167], [2.49, 7.243, 4.655], [5.35, 7.151, 11.108], [9.423, 10.783, 7.535], [6.164, 1.164, 1.225], [10.737, 2.824, 7.968], [5.432, 6.072, 3.762]], "O": [[9.183, 1.642, 3.424], [2.978, 1.728, 3.203], [6.872, 1.606, 5.062], [7.061, 3.663, 7.886], [3.872, 5.59, 10.828], [3.887, 5.064, 2.783], [9.445, 4.083, 4.924], [3.026, 10.154, 8.001], [5.838, 2.876, 11.001], [6.76, 4.759, 4.736], [8.852, 9.878, 5.741], [1.226, 8.8, 9.481], [1.192, 5.219, 9.704], [6.757, 7.836, 3.586], [1.917, 1.101, 6.337], [1.845, 10.607, 2.222], [9.68, 1.629, 6.61], [2.188, 0.292, 10.396], [3.851, 8.044, 3.134], [8.067, 5.269, 10.259], [6.145, 5.889, 1.516], [9.374, 9.678, 3.281], [0.896, 7.165, 6.091], [2.935, 3.131, 0.648], [8.74, 9.254, 8.981], [7.749, 0.679, 8.387], [0.095, 11.128, 4.393], [5.804, 2.625, 2.68], [0.549, 2.959, 3.351], [4.332, 6.58, 5.537], [0.003, 1.387, 1.089], [9.184, 7.233, 1.723], [7.776, 0.814, 11.111], [6.902, 8.665, 0.15], [5.438, 10.239, 8.909], [1.187, 5.655, 3.832], [9.908, 7.007, 9.545], [6.734, 10.63, 2.73], [3.658, 3.49, 5.132], [10.528, 4.986, 1.038], [4.28, 11.005, 4.721], [4.492, 0.079, 0.775], [0.931, 3.619, 6.187], [8.283, 3.589, 1.737], [3.796, 4.222, 8.035], [10.702, 0.608, 8.916], [2.095, 9.239, 5.356], [4.615, 1.521, 6.898], [7.413, 6.652, 6.973], [9.65, 2.964, 9.934], [3.127, 7.229, 8.287], [0.74, 8.312, 3.319], [6.089, 9.391, 5.798], [3.642, 8.399, 0.071], [1.638, 2.536, 8.623], [9.95, 4.779, 7.652], [5.902, 6.948, 9.127], [0.976, 7.55, 0.7], [9.846, 10.087, 0.548], [9.682, 7.284, 5.097], [0.036, 9.739, 6.967]]}}, "structure_relaxed_by_dft": {"cubic_cell_side_angstrom": 11.135, "positions_angstrom": {"Hf": [[10.886, 8.964, 5.066], [2.83, 2.881, 6.798]], "In": [[2.581, 1.135, 1.124], [2.376, 8.672, 1.79], [7.983, 8.921, 1.924], [10.291, 3.097, 1.868], [1.516, 0.348, 8.365], [2.367, 3.843, 3.452], [7.697, 3.205, 3.71], [7.744, 8.025, 5.464], [2.199, 0.029, 4.466], [4.789, 1.888, 4.36], [10.761, 2.116, 4.949], [6.628, 1.811, 7.15], [7.506, 3.257, 9.913], [5.294, 9.4, 3.809], [11.089, 6.608, 2.32], [10.975, 5.421, 5.687], [4.775, 4.161, 1.133], [10.58, 8.663, 10.419], [8.096, 4.752, 6.434], [4.7, 10.466, 6.872], [3.779, 10.182, 10.114], [10.312, 5.064, 9.967], [4.711, 6.115, 7.58], [9.818, 0.906, 10.705], [2.772, 3.891, 9.87], [7.947, 7.162, 8.945], [10.84, 10.818, 2.326], [8.142, 0.031, 4.281], [2.242, 6.968, 10.168], [7.179, 10.316, 9.882], [1.73, 8.501, 7.463], [8.188, 5.569, 1.171], [2.492, 7.227, 4.65], [5.35, 7.144, 11.101], [9.405, 10.764, 7.54], [6.137, 1.156, 1.227], [10.716, 2.807, 7.958], [5.421, 6.067, 3.751]], "O": [[9.184, 1.617, 3.398], [2.974, 1.718, 3.198], [6.866, 1.612, 5.072], [7.04, 3.664, 7.883], [3.885, 5.576, 10.807], [3.87, 5.069, 2.77], [9.431, 4.071, 4.9], [3.02, 10.127, 7.985], [5.812, 2.859, 10.97], [6.732, 4.739, 4.733], [8.848, 9.85, 5.747], [1.233, 8.795, 9.483], [1.197, 5.204, 9.718], [6.763, 7.823, 3.566], [1.9, 1.106, 6.318], [1.821, 10.595, 2.218], [9.645, 1.623, 6.588], [2.178, 0.306, 10.371], [3.857, 8.03, 3.126], [8.05, 5.273, 10.247], [6.137, 5.88, 1.525], [9.377, 9.659, 3.3], [0.883, 7.161, 6.082], [2.919, 3.133, 0.667], [8.728, 9.25, 8.992], [7.755, 0.707, 8.411], [0.096, 11.104, 4.403], [5.803, 2.633, 2.673], [0.542, 2.948, 3.33], [4.332, 6.568, 5.534], [0.019, 1.395, 1.068], [9.193, 7.257, 1.667], [7.769, 0.801, 11.133], [6.878, 8.669, 0.164], [5.427, 10.279, 8.891], [1.182, 5.639, 3.825], [9.918, 6.999, 9.506], [6.729, 10.629, 2.736], [3.661, 3.5, 5.115], [10.511, 4.989, 1.037], [4.291, 10.99, 4.713], [4.463, 0.071, 0.784], [0.929, 3.611, 6.16], [8.263, 3.587, 1.726], [3.801, 4.217, 8.025], [10.687, 0.617, 8.896], [2.101, 9.226, 5.35], [4.589, 1.517, 6.905], [7.414, 6.638, 6.963], [9.64, 2.961, 9.932], [3.126, 7.199, 8.275], [0.758, 8.291, 3.326], [6.095, 9.375, 5.794], [3.639, 8.39, 0.082], [1.642, 2.54, 8.599], [9.928, 4.762, 7.639], [5.901, 6.965, 9.116], [0.966, 7.542, 0.704], [9.831, 10.08, 0.56], [9.677, 7.258, 5.044], [0.038, 9.728, 6.963]]}}, "run_times": ["melt and quench on the learned potential PET-MAD-S 1.6 (with VASP's single points, to correct its pressure), 6 runs (101 atoms): 3,010 to 6,780 s each on 16 vCPUs (AMD EPYC, Intel Xeon).", "r²SCAN+rVV10 relaxation in VASP, 6 runs (101 atoms): 971 to 5,558 s each on 16 vCPUs (AMD EPYC, Intel Xeon).", "r²SCAN response to a field in VASP, 4 runs (101 atoms): 1,254 to 2,580 s each on 16 vCPUs (AMD EPYC).", "r²SCAN+rVV10 force constants in VASP, 4 runs (101 atoms): 925 to 2,194 s each on 16 vCPUs (AMD EPYC, Intel Xeon).", "r²SCAN+rVV10 elastic constants in VASP, 6 runs (101 atoms): 1,343 to 2,708 s each on 16 vCPUs (AMD EPYC).", "HSE06 levels in VASP, 4 runs (101 atoms): 231 to 427 s each on 16 vCPUs (AMD EPYC, Intel Xeon).", "r²SCAN optical spectrum in VASP, 4 runs (101 atoms): 1,196 to 2,983 s each on 16 vCPUs (AMD EPYC, Intel Xeon)."]}